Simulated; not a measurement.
{"formula": "BiInV2O8", "space_group": "P-3m1", "property": "spin–orbit splittings at the band edges", "method": {"name": "r²SCAN with spin–orbit coupling", "program": "dft", "known_error": "In our tests on 11 semiconductors with no atom heavier than tellurium, r²SCAN's split-off energies were typically 5% under the measured ones (in Carrier and Wei, arXiv:cond-mat/0403409), while its gaps are usually too narrow, and its spin splittings have had only one test against measurement (Sakano et al., arXiv:1205.3005)."}, "notes": ["The bands, and so the gap, were made self-consistent with spin–orbit coupling, with no atom moved.", "The crystal has an inversion, which with time reversal keeps every level twofold, so no band's spins are split.", "The remaining notes are on the crystal's structure and ground state.", "With spin–orbit coupling a gap in r²SCAN is usually too narrow, so it needn't be nearer the real one than the gap without."], "values": {"r²SCAN_gap_without_the_coupling_eV": 3.15, "r²SCAN_gap_with_the_coupling_eV": 2.63, "valence_top_at": "H", "conduction_bottom_at": "A", "valence_spin_splitting_meV": 0, "valence_spin_splitting_coefficient_α_eV_Å": 0, "conduction_spin_splitting_meV": 0, "conduction_spin_splitting_coefficient_α_eV_Å": 0}, "structure": {"cell": {"a": 5.658, "c": 6.529}, "sites": [["Bi", "1a", 0, 0, 0], ["In", "1b", 0, 0, 0.5], ["V", "2d", "1/3", "2/3", 0.2037], ["O", "2d", "1/3", "2/3", 0.9563], ["O", "6i", 0.1618, 0.8382, 0.278]], "relaxed_in": "r²SCAN", "starting_structure": "a calculated one from the Alexandria database"}, "ground_state": {"method": "r²SCAN", "program": "dft", "energy_above_hull_meV_per_atom": 87, "magnetic_order": "none"}, "notes_on_the_results": {"notes": ["Without the coupling, neither edge is a threefold level that lies clear of the other bands, so no split-off energy is given.", "The remaining notes are on the crystal's structure and ground state.", "Without spin–orbit coupling, a wide gap in r²SCAN of an oxide of Bi is typically within about 10% of the measured edge of absorption."]}, "run_times": {"this_property": ["r²SCAN+SOC single point with band energies (12 atoms, 4×4×4 k-mesh, with a search for the band edges over many further k-points): 6 s on 16 vCPUs (AMD EPYC)."]}}